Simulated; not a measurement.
{"formula": "SrCo2(HAsO4)(AsO4)(OH)·H2O", "space_group": "P2_1/c", "property": "effective masses", "method": {"name": "r²SCAN+U without spin–orbit coupling or phonons, as the bare bands' conductivity masses, averaged over each edge's carriers at 300 K", "program": "The DFT code and BoltzTraP2 26.3.1"}, "notes": ["A carrier's mass is the harmonic mean over directions.", "The distance to the next band is the least at one k-point, among the states within 0.1 eV of the edge.", "The moments are held in their order, which a real crystal may have lost at 300 K. Another order, even of nearly the same energy, can halve or double a heavy mass.", "Values are capped at 50 mₑ. A heavier mass is only rough, and the interpolation's noise can make it far too light.", "These masses can depend strongly on the U, and with the same U two codes differed by a quarter in one of our tests. Real carriers in such a crystal may hop as small polarons, which are left out.", "The remaining notes are on the crystal's structure and ground state.", "In our tests on oxides, the gap in r²SCAN with a U missed measured ones by 0.5 eV on average, and was about as often too wide as too narrow.", "r²SCAN+U can choose the wrong magnetic order, or give one to a crystal that really has none."], "caution": "Some of these results are doubtful; see the notes after them.", "structure": {"cell": {"a": 7.505, "b": 12.907, "c": 9.105, "beta": 114.16}, "sites": [["Sr", "4e", 0.4948, 0.1297, 0.2448], ["Co", "2a", 0, 0, 0], ["Co", "2c", 0, 0, 0.5], ["Co", "4e", 0.0084, 0.2492, 0.0042], ["H", "4e", 0.0619, 0.1249, 0.2919], ["H", "4e", 0.1768, 0.6285, 0.3868], ["H", "4e", 0.2604, 0.1275, 0.4626], ["H", "4e", 0.3896, 0.5855, 0.5988], ["As", "4e", 0.2826, 0.1184, 0.8212], ["As", "4e", 0.281, 0.6331, 0.8305], ["O", "4e", 0.0494, 0.6238, 0.388], ["O", "4e", 0.1152, 0.1243, 0.4157], ["O", "4e", 0.1176, 0.6232, 0.9161], ["O", "4e", 0.1786, 0.1227, 0.9539], ["O", "4e", 0.2314, 0.7416, 0.7147], ["O", "4e", 0.2456, 0.0082, 0.7148], ["O", "4e", 0.2581, 0.2268, 0.7149], ["O", "4e", 0.2682, 0.5314, 0.7064], ["O", "4e", 0.4701, 0.612, 0.5428], ["O", "4e", 0.4976, 0.1403, 0.5181]], "relaxed_in": "r²SCAN+U (U = 2.3 eV on Co)", "starting_structure": "a calculated one from the Materials Project"}, "values": {"electron_mass_mₑ": 0.49, "electron_masses_by_direction_mₑ": {"at 11° from c": 0.47, "along b": 0.49, "at 11° from the normal to the bc plane": 0.5}, "electron_density_of_states_mass_mₑ": 0.47, "effective_density_of_conduction_states_at_300_K_per_cm3": 8.2e+18, "conduction_bottom_at": "Γ", "distance_to_the_next_conduction_band_of_its_spin_eV": 0.24, "hole_mass_mₑ": 47, "hole_masses_by_direction_mₑ": {"along b": 23, "at 10° from the normal to the ab plane": "over 50", "at 10° from a": "over 50"}, "hole_density_of_states_mass_mₑ": 14, "effective_density_of_valence_states_at_300_K_per_cm3": 1.4e+21, "valence_top_at": "Γ", "distance_to_the_next_valence_band_of_its_spin_eV": 0.07}, "ground_state": {"method": "r²SCAN+U", "program": "dft", "energy_above_hull_meV_per_atom": 0, "magnetic_order": "antiferromagnetic", "kind_of_order_is_decided_in_this_method": false}, "notes_on_the_results": {"notes": ["Holes, whose edge lies at Γ: 22.6 mₑ along b, 72 at 10° from the normal to the ab plane and 170 at 10° from a, with a harmonic mean of 46.9. Their density-of-states mass, with all bands and valleys, is 14.3 mₑ. At the edge's own wavevector, the next band of its spin lies 0.12 eV lower. Among the states within 0.1 eV of the edge, that vertical distance falls to about 0.07 eV.", "The remaining notes are on the crystal's structure and ground state.", "The magnetic order is undecided, since the lowest states are too close to rank with confidence."], "on_the_method": {"known_error": "We have no test on magnets or on bands as narrow as its holes', whose masses depend strongly on the functional and the U, and whose real carriers often hop as small polarons."}}, "run_times": {"this_property": ["r²SCAN+U single point with band energies, 9 runs (76 atoms, 48 k-points, spin-polarised): from 83 s (bands at 37 k-points) to 15 min (bands at 160 k-points) on 16 vCPUs, summing to 51 min.", "BoltzTraP2, band interpolation and Boltzmann transport (76 atoms, 30 bands, 396 irreducible k-points): 10 s on 4 vCPUs (AMD EPYC).", "Together these used 14 vCPU-hours."]}}